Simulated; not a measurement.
{"formula": "Ta6WMo5", "space_group": "Immm", "property": "electric field gradients and quadrupole couplings", "method": {"name": "r²SCAN", "program": "dft", "known_error": "In our tests on 74 crystals, 83 quadrupole couplings of various elements lay typically 10% from the measured ones, and within 25% four times in five, though small ones can be far off."}, "notes": ["Spin–orbit coupling is left out, which can move the gradients at and beside Ta and W. In our tests it moved some heavy elements' by next to nothing, and Bi's in Bi₂Se₃ by over half."], "caution": "Some of these results are doubtful; see the notes after them.", "structure": {"cell": {"a": 4.548, "b": 6.432, "c": 13.645}, "sites": [["Ta", "4g", 0, 0.2508, 0], ["Ta", "8l", 0, 0.2496, 0.333], ["W", "2b", 0, 0.5, 0.5], ["Mo", "2c", 0.5, 0.5, 0], ["Mo", "4i", 0, 0, 0.1661], ["Mo", "4j", 0.5, 0, 0.3331]], "relaxed_in": "r²SCAN", "starting_structure": "a calculated one from the Alexandria database"}, "values": {"sites": null}, "ground_state": {"method": "r²SCAN", "program": "dft", "energy_above_hull_meV_per_atom": 3, "magnetic_order": "none"}, "notes_on_the_results": {"notes": ["The gradients are for atoms at rest. Vzz is the tensor's principal value of largest size, in 10²¹ V/m², and η its asymmetry. C_Q is the size of eQVzz/h, for ⁹⁵Mo, which has spin 5/2 and Q = −22 mb (Stone, IAEA, INDC(NDS)-0833, 2021). A site's number counts its element's sites in the structure's order. None is given as a value, since a gradient at Mo didn't settle.", "The gradient at Mo1 didn't settle, since its Vzz of about −0.15 changes by 0.22 on a coarser mesh of k-points.", "The gradient at Mo2 didn't settle, since its Vzz of about +0.34 changes by 0.29 on a coarser mesh of k-points.", "The gradient at Mo3 didn't settle, since its Vzz of about +0.32 changes by 0.32 on a coarser mesh of k-points.", "Vzz at other sites: Ta1 +2.32, Ta2 −2.06, W −0.36. Vzz at Ta2 and W is unsure, since it changes much with the k-points.", "At another element's site that isn't called unsure, a coarser mesh of k-points may change the gradient by up to a quarter, or by 0.04 × 10²¹ V/m² where it is small."]}, "run_times": {"this_property": ["r²SCAN single point with electric field gradients, 2 runs (12 atoms): 9 s (480 k-points) and 19 s (960 k-points) on 16 vCPUs (AMD EPYC)."]}}